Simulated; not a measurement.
{"formula": "Rb2Mg5As4", "space_group": "Cmcm", "property": "point defect", "of": {"defect": "Al on Mg's site", "site": ["Mg", "8g", 0.1441, 0.3741, 0.25]}, "method": {"name": "DD-RSH-CAM supercell at one k-point, with the atoms held where r²SCAN+rVV10 left them after a search in PBEsol, and corrected for its size", "program": "VASP 6.6.1, with our DFT code for the band gap and the permittivities, and pydefect 0.10.1 for the correction", "known_error": "Seventeen donors' levels were 0.19 eV from measured ones on average, but the six deeper than 0.1 eV were 0.4 off and the worst 1.7."}, "notes": ["Only the nearest neighbours are listed, so longer bonds may be left out.", "The remaining notes are on the crystal's structure and ground state.", "The gap in r²SCAN+rVV10 is typically 20 to 30% too narrow, by our tests."], "caution": "Some of these results are doubtful; see the notes after them.", "values": {"host_band_gap_eV": 2.42, "stable_charges": [1, 0], "further_charges_may_be_stable": true, "transition_levels": [{"charges": "+1/0", "above_valence_band_eV": 2.36, "below_conduction_band_eV": 0.05}]}, "structure": {"cell": {"a": 12.218, "b": 7.332, "c": 12.309}, "sites": [["Rb", "8e", 0.2123, 0, 0], ["Mg", "4c", 0, 0.0061, 0.25], ["Mg", "8f", 0, 0.3588, 0.6093], ["Mg", "8g", 0.1441, 0.3741, 0.25], ["As", "8f", 0, 0.2726, 0.0964], ["As", "8g", 0.1567, 0.7452, 0.25]], "relaxed_in": "r²SCAN+rVV10", "starting_structure": "a guess, made by putting other elements into another crystal's structure, and relaxing or resizing it with learned potentials"}, "ground_state": {"method": "r²SCAN+rVV10", "program": "our DFT code", "energy_above_hull_meV_per_atom": 0, "magnetic_order": "none"}, "notes_on_the_results": {"notes": ["Charges from +1 to −1 were calculated, in a supercell of 66 atoms whose images lie 12.2 Å apart. There, at one mean-value k-point, away from Γ, VASP relaxed twelve defect structures with PBEsol, and then, with r²SCAN+rVV10, the best at each charge that the defect held. A relaxation stops, often at its first step in the second functional, once it is predicted to gain under 4 meV more in the first or 8 meV in the second, and that gain is counted. One that runs out of steps may have up to 50 meV left. The size correction (after Kumagai and Oba) uses a static permittivity of 11.1 to 12.8 by axis. Of three sites it is on the one that is lowest at a charge of +1, by 0.03 and 0.17 eV in PBEsol. Its other charges were started only there, and on another site its levels may differ.", "VASP then ran DD-RSH-CAM on three of the defect's structures and on the perfect cell, with the atoms held. Those are the states that were stable in r²SCAN or might become so, and the hybrid hasn't tested any other charge. The valence-band top is the perfect cell's highest level, moved by r²SCAN's step from its k-point to the true top, and the gap of 2.4 eV is DD-RSH-CAM's by our DFT code. DD-RSH-CAM's share of exact exchange falls from 100% at short range to 14% at long range, which is the inverse of the crystal's electronic permittivity, and is half way between at 0.4 Å.", "As the Fermi level rises through the gap, the defect's charge goes from +1 to 0. (+1/0) lies 2.36 eV above the valence-band top and 0.05 eV below the conduction-band bottom. No negative state was found to be stable in the gap (but no starting structure put a second electron into the first one's distortion).", "Counting from the valence-band top, the study from r²SCAN+rVV10's energies, in HSE06's gap of 2.1 eV, has (+1/0) at 1.87 eV. That puts (+1/0) 0.23 eV below HSE06's conduction-band bottom. That study's energy at a charge of 0 isn't plain r²SCAN's, whose self-interaction tends to spread a carrier. The trapped electron's energy is taken from its orbital, as calculated in the same structure without that carrier. Not all of that study's levels are settled.", "At a charge of +1, it has 4 As at 2.53 to 2.58 Å and 2 Mg at 3.15 Å, where Mg had 4 As at 2.61 to 2.73 Å and 2 Mg at 3.15 Å. At a charge of 0, with one unpaired electron and 31% of the atoms' spin on one Al, it has 4 As at 2.61 to 2.64 Å and 2 Mg at 3.16 Å, where Mg had 4 As at 2.61 to 2.73 Å and 2 Mg at 3.15 Å.", "At a charge of −1 the extra electrons spread widely from each of the search's usual starting structures that settled in PBEsol, whose conduction band lies too low. So four distorted starting structures were relaxed again at a k-point where that band lies 0.18 eV higher. The lowest structure that kept those electrons localised gave no such state back at the usual k-point, with its atoms held. A DX centre isn't ruled out."]}, "run_times": {"this_property": ["Our DFT code, r²SCAN DFPT permittivity and Born charges with their ground state (22 atoms, 32 k-points, further k-points of its own for the field's response): 2.7 min on 16 vCPUs (Intel Xeon).", "Our DFT code, RPA@r²SCAN dielectric matrix at one q-point with its ground state (22 atoms, 3 k-points, 2,300 empty bands, 100 eV screening cutoff): 7.8 min on 16 vCPUs (Intel Xeon).", "Our DFT code, DD-RSH-CAM single point (22 atoms, 24 k-points): 2.8 min on 32 vCPUs (Intel Xeon).", "Our DFT code, DD-RSH-CAM's screened stand-in single point with band energies (22 atoms, 24 k-points, bands at 2 k-points): 3.4 min on 32 vCPUs (Intel Xeon).", "Our DFT code, r²SCAN single point (22 atoms, 16 k-points): 16 s on 4 vCPUs (Intel Xeon).", "Our DFT code, r²SCAN single point (22 atoms, 81 k-points): 9 s on 16 vCPUs (AMD EPYC).", "Our DFT code, r²SCAN single point with band energies, 2 runs (22 atoms, 16 k-points): 6 s (bands at 17 k-points) and 18 s (bands at 43 k-points) on 16 vCPUs.", "Our DFT code, r²SCAN single point with band energies, 2 runs (22 atoms): 28 s (16 k-points, bands at 8 k-points) and 37 s (32 k-points, bands at 4 k-points) on 4 vCPUs (Intel Xeon).", "Our DFT code, HSE06 single point with band energies (22 atoms, 24 k-points, bands at 1 k-point): 1.9 min on 32 vCPUs (Intel Xeon).", "Our DFT code, r²SCAN DFPT Γ-point phonons, permittivity and Born charges with their ground state (22 atoms, 32 k-points, further k-points of its own for the field's response): 2.5 min on 16 vCPUs (AMD EPYC).", "pydefect, finite-size charge corrections, 18 runs: 2 to 3 s each on 4 vCPUs, summing to 41 s.", "Its runs, timed or not, include those on the perfect crystal, and the semilocal search for the defect's structures."]}}